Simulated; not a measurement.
{"formula": "Y2ZnSe", "space_group": "Cmcm", "property": "electric field gradients and quadrupole couplings", "method": {"name": "r²SCAN", "program": "dft", "known_error": "In our tests on 74 crystals, 83 quadrupole couplings of various elements lay typically 10% from the measured ones, and within 25% four times in five, though small ones can be far off."}, "notes": ["The gradients are for atoms at rest. Vzz is the tensor's principal value of largest size. A coupling is the size of eQVzz/h, for the isotope's tabulated quadrupole moment Q (Stone, IAEA, INDC(NDS)-0833, 2021). A site's number counts its element's sites in the structure's order."], "caution": "Some of these results are doubtful; see the notes after them.", "values": {"sites": {"Y1": {"Vzz_1e21_V_per_m2": 1.33, "asymmetry": 0.61}, "Y2": {"Vzz_1e21_V_per_m2": -3.93, "asymmetry": 0.11}, "Zn": {"Vzz_1e21_V_per_m2": -3.56, "asymmetry": 0.6, "Vzz_axis": "along b", "isotope": "67Zn", "quadrupole_coupling_size_MHz": 10.5, "highest_NQR_line_MHz": 2.97}, "Se": {"Vzz_1e21_V_per_m2": -3.44, "asymmetry": 0.49}}}, "structure": {"cell": {"a": 4.056, "b": 22.697, "c": 4.143}, "sites": [["Y", "4c", 0, 0.0678, 0.25], ["Y", "4c", 0, 0.321, 0.25], ["Zn", "4c", 0, 0.4617, 0.25], ["Se", "4c", 0, 0.1936, 0.25]], "relaxed_in": "r²SCAN", "starting_structure": "a calculated one from the Alexandria database"}, "ground_state": {"method": "r²SCAN", "program": "dft", "energy_above_hull_meV_per_atom": 0, "magnetic_order": "none"}, "notes_on_the_results": {"notes": ["At Y1, Y2 and Se, a coarser mesh of k-points may change the gradient by up to a quarter, or by 0.04 × 10²¹ V/m² where it is small."]}, "run_times": {"this_property": ["r²SCAN single point with electric field gradients, 2 runs (8 atoms): 15 s (1,404 k-points) and 19 s (2,080 k-points) on 16 vCPUs (AMD EPYC)."]}}